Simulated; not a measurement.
{"formula": "Na5TaS4Cl2", "space_group": "Amm2", "property": "effective masses", "method": {"name": "r²SCAN+rVV10 without spin–orbit coupling or phonons, as the bare bands' conductivity masses, averaged over each edge's carriers at 300 K", "program": "The DFT code and BoltzTraP2 26.3.1", "known_error": "In our tests against HSE06 with spin–orbit coupling, r²SCAN's mean masses were 8% off for the electrons of 12 semiconductors and 13% off for the holes of nine, which were mostly too light."}, "notes": ["A carrier's mass is the harmonic mean over directions.", "The distance to the next band is the least at one k-point, among the states within 0.1 eV of the edge.", "Coordinates of k are in the reciprocal axes of the conventional cell.", "The remaining notes are on the crystal's structure and ground state.", "The gap in r²SCAN+rVV10 is typically 20 to 30% too narrow, by our tests."], "values": {"electron_mass_mₑ": 1.6, "electron_masses_by_direction_mₑ": {"along b": 1.1, "along c": 1.2, "along a": 7.9}, "electron_density_of_states_mass_mₑ": 2.0, "effective_density_of_conduction_states_at_300_K_per_cm3": 7e+19, "conduction_bottom_at": "zone-boundary point k = (0, 1, 0)", "distance_to_the_next_conduction_band_eV": 0.01, "hole_mass_mₑ": 1.4, "hole_masses_by_direction_mₑ": {"along b": 0.56, "along c": 3.5, "along a": 35}, "hole_density_of_states_mass_mₑ": 2.8, "effective_density_of_valence_states_at_300_K_per_cm3": 1.2e+20, "valence_top_at": "zone-boundary point k = (0.5, 1, 0)", "distance_to_the_next_valence_band_eV": 0.22}, "structure": {"cell": {"a": 8.003, "b": 11.079, "c": 6.726}, "sites": [["Na", "2a", 0, 0, 0], ["Na", "8f", 0.2516, 0.1955, 0.4847], ["Ta", "2b", 0.5, 0, 0.9628], ["S", "4c", 0.2715, 0, 0.7613], ["S", "4e", 0.5, 0.1638, 0.1683], ["Cl", "4d", 0, 0.1954, 0.219]], "relaxed_in": "r²SCAN+rVV10", "starting_structure": "a calculated one from the Alexandria database"}, "ground_state": {"method": "r²SCAN+rVV10", "program": "dft", "energy_above_hull_meV_per_atom": 41, "magnetic_order": "none"}, "run_times": {"this_property": ["r²SCAN+rVV10 single point with band energies, 5 runs (12 atoms, 36 k-points): from 5 s (bands at 40 k-points) to 65 s (bands at 320 k-points) on 16 vCPUs, summing to 1.8 min.", "BoltzTraP2, band interpolation and Boltzmann transport (12 atoms, 5 bands, 435 irreducible k-points): 6 s on 4 vCPUs (Intel Xeon).", "Together these used 28 vCPU-minutes."]}}